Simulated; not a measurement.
{"formula": "Sr2ZnRuO6", "space_group": "C2/m", "property": "phonon spectrum", "method": {"name": "harmonic phonons by finite displacements in r²SCAN", "program": "Our DFT code for the forces and phonopy 4.13 for the interpolation, with our own scripts for the force constants and sums", "known_error": "In our tests of r²SCAN, 11 of 136 crystals with a measured structure had an imaginary mode, and in 7 crystals whose lowest mode was at 20i to 73i cm⁻¹, VASP's lay within 9 cm⁻¹ of it."}, "notes": ["The force constants are from frozen waves at 6 distinct wavevectors, on a superlattice that is at least 11 Å across. The softest waves were calculated again with more k-points.", "The electrons are smeared by 0.15 eV, which weakens any anomaly that comes from the Fermi surface.", "The zone's boundary is listed only where a wave doubles the cell.", "The k-points can move a metal's low modes far: in our tests a denser mesh raised one by half in one metal, and made a large imaginary one real in another.", "The spectrum is that of this magnetic state, and weak moments that the real metal lacks could hide an instability.", "The dispersion's lines are in the reciprocal axes of the conventional cell, and run from Γ up to the wave that doubles the primitive cell. A point with * is interpolated, which is least sure for the lowest branches, and can make a real mode imaginary. A mode with * that lies below the lowest calculated one may be the interpolation's own error.", "A negative frequency is an imaginary one.", "Wavevectors q are in the reciprocal axes of the conventional cell.", "The remaining notes are on the crystal's structure and ground state.", "Without a U, r²SCAN can turn an insulating oxide or halide with moments into a metal.", "r²SCAN can give a metal moments that are too large, or that the real one lacks, and can choose the wrong order."], "caution": "Some of these results are doubtful; see the notes after them.", "structure": {"cell": {"a": 9.626, "b": 5.556, "c": 5.621, "beta": 125.56}, "sites": [["Sr", "4i", 0.2502, 0, 0.7479], ["Zn", "2a", 0, 0, 0], ["Ru", "2d", 0, 0.5, 0.5], ["O", "4i", 0.2591, 0, 0.2064], ["O", "8j", 0.0279, 0.2579, 0.2883]], "relaxed_in": "r²SCAN", "starting_structure": "a calculated one from the Alexandria database"}, "values": {"has_imaginary_modes": true, "most_imaginary_frequency_cm-1": -44, "most_imaginary_at": "q = (1, 0, 0)", "highest_frequency_cm-1": 749, "optical_frequencies_at_gamma_cm-1": [49, 61, 132, 133, 135, 138, 138, 156, 174, 176, 185, 196, 226, 250, 284, 332, 341, 350, 392, 398, 414, 482, 489, 587, 601, 605, 749], "frequencies_at_zone_boundary_cm-1": {"q = (1, 0, 0)": [-44, 74, 97, 109, 110, 117, 128, 130, 136, 138, 197, 198, 213, 216, 237, 245, 285, 288, 345, 367, 369, 386, 414, 426, 430, 513, 587, 603, 619, 693], "q = (1, 0, 1/2)": [61, 74, 85, 102, 105, 114, 119, 130, 164, 164, 178, 188, 189, 200, 204, 214, 277, 291, 338, 353, 355, 378, 393, 429, 502, 513, 543, 569, 638, 742], "q = (1/2, 1/2, 0)": [62, 70, 88, 99, 106, 115, 141, 142, 158, 164, 180, 185, 191, 196, 218, 241, 268, 285, 352, 364, 365, 379, 385, 410, 508, 509, 553, 559, 632, 741], "q = (0, 0, 1/2)": [62, 66, 79, 100, 109, 111, 134, 143, 149, 154, 181, 186, 186, 201, 201, 218, 269, 305, 343, 350, 362, 366, 400, 425, 499, 516, 556, 560, 640, 742], "q = (1/2, 1/2, 1/2)": [65, 85, 91, 98, 100, 108, 122, 125, 134, 151, 198, 206, 216, 224, 228, 250, 264, 295, 353, 359, 372, 375, 418, 431, 452, 521, 594, 601, 614, 694]}, "dispersion_cm-1": {"(ζ, 0, 0)": {"ζ = 0": [0, 0, 0, 49, 61, 132, 133, 135, 138, 138, 156, 174, 176, 185, 196, 226, 250, 284, 332, 341, 350, 392, 398, 414, 482, 489, 587, 601, 605, 749], "ζ = 1/2*": [-36, 70, 81, 101, 113, 115, 127, 127, 141, 143, 158, 175, 184, 201, 220, 235, 267, 283, 334, 351, 370, 380, 403, 414, 457, 515, 588, 589, 606, 740], "ζ = 3/4*": [-45, 78, 99, 105, 110, 112, 126, 135, 139, 150, 172, 195, 195, 210, 238, 240, 280, 286, 340, 361, 371, 392, 401, 425, 436, 519, 588, 598, 606, 715], "ζ = 1": [-44, 74, 97, 109, 110, 117, 128, 130, 136, 138, 197, 198, 213, 216, 237, 245, 285, 288, 345, 367, 369, 386, 414, 426, 430, 513, 587, 603, 619, 693]}, "(0, ζ, 0)": {"ζ = 0": [0, 0, 0, 49, 61, 132, 133, 135, 138, 138, 156, 174, 176, 185, 196, 226, 250, 284, 332, 341, 350, 392, 398, 414, 482, 489, 587, 601, 605, 749], "ζ = 1/2*": [61, 74, 98, 105, 109, 119, 128, 140, 160, 167, 175, 190, 192, 209, 210, 263, 271, 271, 342, 355, 373, 389, 398, 412, 481, 507, 558, 604, 604, 731], "ζ = 1": [-44, 74, 97, 109, 110, 117, 128, 130, 136, 138, 197, 198, 213, 216, 237, 245, 285, 288, 345, 367, 369, 386, 414, 426, 430, 513, 587, 603, 619, 693]}, "(0, 0, ζ)": {"ζ = 0": [0, 0, 0, 49, 61, 132, 133, 135, 138, 138, 156, 174, 176, 185, 196, 226, 250, 284, 332, 341, 350, 392, 398, 414, 482, 489, 587, 601, 605, 749], "ζ = 1/4*": [42, 53, 86, 92, 109, 117, 119, 124, 136, 140, 150, 179, 184, 204, 216, 221, 262, 293, 332, 338, 367, 385, 390, 422, 487, 495, 575, 586, 622, 746], "ζ = 1/2": [62, 66, 79, 100, 109, 111, 134, 143, 149, 154, 181, 186, 186, 201, 201, 218, 269, 305, 343, 350, 362, 366, 400, 425, 499, 516, 556, 560, 640, 742]}}, "density_of_states": {"bin_width_cm-1": 40, "percent_of_modes": [0, 6, 13, 12, 11, 9, 5, 3, 7, 8, 5, 2, 5, 0, 5, 4, 0, 1, 2], "percent_imaginary": 0.1}, "mean_frequency_cm-1": null, "zero_point_energy_meV_per_atom": null, "vibrational_entropy_J_per_K_mol_atoms": null, "isochoric_heat_capacity_J_per_K_mol_atoms": null}, "ground_state": {"method": "r²SCAN", "program": "our DFT code", "energy_above_hull_meV_per_atom": 11, "magnetic_order": "ferromagnetic"}, "notes_on_the_results": {"notes": ["There are imaginary modes at 1 of the 6 wavevectors that were calculated. The lowest calculated mode is 44i cm⁻¹ at the zone-boundary point q = (1, 0, 0). It has 60% of its kinetic energy on O and 40% on Sr. O moves furthest. So in r²SCAN the crystal would distort at 0 K, but that functional can invent such a mode in a magnetic metal. In our test it gave a stable ferromagnet (hcp Co) a mode of about 250i cm⁻¹ in two codes, where PBEsol has a real one at 266 cm⁻¹.", "The sums over the modes don't count as values, since they need every mode to be real. With every imaginary mode, which is 0.1% of all, taken as a real one of the same size, the sums over the zone give a mean frequency of 288 cm⁻¹, a zero-point energy of 53.6 meV per atom, and at 298 K an entropy of 24.6 and a heat capacity of 20.6 J/(K·mol of atoms). The lowest gap in the spectrum runs from 305 to 330 cm⁻¹.", "It's calculated as a metal, without LO–TO splitting, so if the real crystal has a gap, the top of each band of modes may be too low.", "The forces are those of its calculated ferromagnetic order at 0 K.", "The remaining notes are on the crystal's structure and ground state.", "The ground state leaves out spin–orbit coupling, which is strong on Ru, and can change or remove the moments, and with them the order and any gap."]}, "run_times": {"this_property": ["Our DFT code, r²SCAN single point, 97 runs (spin-polarised): from 32 s (10 atoms, 840 k-points) to 4.9 min (20 atoms, 768 k-points) on 16 vCPUs, summing to 3.8 h.", "phonopy, phonon spectrum and thermal properties from given force constants (10 atoms): 2 s on 4 vCPUs (AMD EPYC).", "phonopy, phonon density of states from given force constants (10 atoms): 2 s on 4 vCPUs (AMD EPYC).", "phonopy, phonon dispersion from given force constants (10 atoms): 1 s on 4 vCPUs (AMD EPYC).", "Together these used 61 vCPU-hours."]}}